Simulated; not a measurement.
{"formula": "Cs3EuSb2O6", "space_group": "P-3m1", "property": "Mössbauer parameters", "of": {"nucleus": "121Sb"}, "method": {"name": "r²SCAN", "program": "dft", "known_error": "In our tests its isomer shifts missed 16 measured ones by 0.5 mm/s on average, and its quadrupole couplings missed 83 measured ones of various elements, three of them Sb's, by 10% in the median."}, "notes": ["The parameters are for atoms at rest. Velocities are for the γ ray of 37.13 keV. The coupling is eQVzz, for the ground level's tabulated quadrupole moment Q of −543 mb (Stone, IAEA, INDC(NDS)-0833, 2021).", "The hyperfine field rests on the calculated magnetic order, leaves out its orbital and dipolar parts, and isn't given as a value. At Sb in Pd₂MnSb it was 15% too large (Phys. Rev. C 13, OSTI 7362589).", "The isomer shift is against InSb, from the density at the nucleus by a straight line that is fitted to the measured shifts of 16 sites. In our tests that line put InSb itself at +0.47 mm/s, and not at zero. How well it ranks similar crystals hasn't been tested.", "Spin–orbit coupling is left out, which can move the gradients at and beside Eu and Sb. In our tests it moved some heavy elements' by next to nothing, and Bi's in Bi₂Se₃ by over half.", "The gradients are those of the magnetic state, whose order, uneven filling of the orbitals or slight distortion can give a site a gradient or an asymmetry that the structure's symmetry forbids.", "The remaining notes are on the crystal's structure and ground state.", "r²SCAN puts Eu's filled 4f levels too high, which narrows the gap of a compound of divalent Eu or closes it, and its volume can be 5% too small. It also binds trivalent Eu too weakly, by about 0.6 eV for each Eu atom beyond its usual error, in our test against measurement.", "Beside the open 4f shell of trivalent Ce, Eu or Yb, the gap in r²SCAN usually opens at the 4f levels, and was 4 to 8 times too narrow in our tests on five oxides.", "r²SCAN can choose the wrong magnetic order, or give one to a crystal that really has none."], "caution": "The crystal's structure or ground state is in some doubt; see the notes after the results.", "structure": {"cell": {"a": 6.334, "c": 7.884}, "sites": [["Cs", "1a", 0, 0, 0], ["Cs", "2d", "1/3", "2/3", 0.3277], ["Eu", "1b", 0, 0, 0.5], ["Sb", "2d", "1/3", "2/3", 0.783], ["O", "6i", 0.1758, 0.8242, 0.671]], "relaxed_in": "r²SCAN", "starting_structure": "a guess, made by putting other elements into another crystal's structure, and relaxing or resizing it with learned potentials"}, "values": {"sites": {"Sb": {"isomer_shift_mm_per_s": 0.6, "quadrupole_coupling_mm_per_s": 12.08, "Vzz_1e21_V_per_m2": -27.6, "asymmetry": 0, "Vzz_axis": "along c", "contact_hyperfine_field_T": null}}}, "ground_state": {"method": "r²SCAN", "program": "dft", "energy_above_hull_meV_per_atom": 0, "magnetic_order": "ferromagnetic", "kind_of_order_is_decided_in_this_method": false}, "notes_on_the_results": {"notes": ["At Sb the calculation gives a contact hyperfine field of −1.6 T, counted as positive along the crystal's net spin moment.", "By Löwdin's projections, Sb's valence shell holds 1.43 s and 2.12 p electrons, of which the p orbital along the axis of Vzz holds 0.97 electrons, and the two across it 0.58 each on average. These counts move charge from anions to cations, so they compare only between sites with like neighbours, and to about 0.03 electron. In our tests such counts followed large changes of a gradient, but not always those of about 10%. In a few test crystals an s electron was worth about −19 mm/s of shift, and a p electron +1.", "The remaining notes are on the crystal's structure and ground state.", "Its Eu has a moment of about 6 μB, which marks it as trivalent, or nearly so. The real trivalent ion has no moment in its ground state, since its orbital moment, which is left out here, cancels its spin. r²SCAN also puts its one empty majority-spin 4f level at or just above the Fermi level, which closes any real gap or makes it far too narrow.", "The magnetic order is undecided, since the lowest states are too close to rank with confidence."]}, "run_times": {"this_property": ["r²SCAN single point with electric field gradients (12 atoms, 144 k-points, spin-polarised): 99 s on 4 vCPUs (Intel Xeon).", "r²SCAN single point (12 atoms, 144 k-points, spin-polarised): 1.8 min on 4 vCPUs (Intel Xeon).", "Together these used 14 vCPU-minutes."]}}